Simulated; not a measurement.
{"formula": "Ba4Al3Ge5", "space_group": "P-6m2", "property": "surface energy and work function", "of": {"face": "(1 0 -1 0)", "terminations": ["Al (out of AlGe3), with Ge (out of Al2Ge2) at 1.26 Å, half a plane of Ba at 2.52 Å and AlGe3 at 3.79 Å beneath it as cut", "half a plane of Ba, with Al2Ge (out of Al2Ge2) at 1.26 Å, 3 Ge (out of AlGe3) at 2.52 Å and 4 Ba at 3.79 Å beneath it as cut"]}, "method": {"name": "r²SCAN on a slab", "program": "dft", "known_error": "In our r²SCAN tests, work functions were 0.2 eV too low on average and up to 0.7 (37 faces of 16 crystals), and five elements' mean surface energies within 21% of measurement; compounds' are untested."}, "notes": ["The surface stress is rough: in our test on one face of a metal, it went from 0.8 to 1.9 N/m with the mesh and the thickness.", "The cut isn't flat, but goes round some atoms.", "The cut breaks 15.6 Ba–Ge (3.51 to 3.64 Å), 11.1 Ba–Al (3.60 to 3.67 Å), 8.9 Ba–Ba (4.37 Å), 3.3 Al–Ge (2.52 Å) and 1.1 Ge–Ge (2.52 Å) bonds per nm², for the two new faces together.", "The slab's two sides differ, so its energy and stress are their means, and any pair of numbers is in the order of the terminations.", "The slab is bare and stoichiometric. A learned potential (PET-OMat) chose its cut and starting positions, from which r²SCAN relaxed it, with its middle held. A reconstruction may have been missed, and no other thickness was tried."], "values": {"mean_surface_energy_J_per_m2": 0.8, "work_function_eV": [3.8, 2.25], "mean_tensile_surface_stress_averaged_over_directions_N_per_m": 0.9, "outer_atoms_move_out_from_slab_middle_A": [{"Al": -0.05}, {"Ba": -0.04}]}, "structure": {"cell": {"a": 4.37, "c": 20.544}, "sites": [["Ba", "2g", 0, 0, 0.1263], ["Ba", "2g", 0, 0, 0.3812], ["Al", "1c", "1/3", "2/3", 0], ["Al", "2i", "2/3", "1/3", 0.2513], ["Ge", "1d", "1/3", "2/3", 0.5], ["Ge", "1e", "2/3", "1/3", 0], ["Ge", "1f", "2/3", "1/3", 0.5], ["Ge", "2h", "1/3", "2/3", 0.2533]], "relaxed_in": "r²SCAN", "starting_structure": "a calculated one, made by putting other elements into a structure from the Materials Project or the Crystallography Open Database and relaxing it with the learned potential PET-OMat", "slab": {"atoms": 36, "thickness_A": 11.4, "surface_cell": {"a": 4.37, "b": 20.54, "gamma": 90.0}}}, "ground_state": {"method": "r²SCAN", "program": "dft", "energy_above_hull_meV_per_atom": 34, "magnetic_order": "none"}, "notes_on_the_results": {"notes": ["Another cut of this face gives 0.78 J/m², as the mean of its two sides."]}, "run_times": {"this_property": ["The learned potential PET-OMat, first guess at the structure, which DFT may not use (12 atoms): 11 s on 4 vCPUs (AMD EPYC).", "The learned potential PET-OMat, screening and relaxations of candidate slabs, 3 runs (at most 112 atoms): from 42 s (1 face) to 5.2 min (14 faces) on 16 vCPUs, summing to 6.9 min.", "r²SCAN relaxation in a fixed cell, 5 runs (cell with vacuum): from 9 s (12 atoms, 81 k-points, 5 steps) to 2.3 min (48 atoms, 18 k-points, 6 steps) on 16 vCPUs, summing to 5.4 min.", "r²SCAN single point, 6 runs: from 27 s (12 atoms, 676 k-points) to 4.3 min (48 atoms, 39 k-points, cell with vacuum) on 16 vCPUs (Intel Xeon), summing to 10 min.", "r²SCAN single point, 2 runs (12 atoms, 169 k-points, cell with vacuum): 29 to 32 s each on 4 vCPUs (AMD EPYC).", "Together these used 6.0 vCPU-hours.", "These runs were for 5 cuts of its faces together."]}}